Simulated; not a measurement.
{"formula": "Ba3CaRu2O9", "space_group": "P-3m1", "property": "orbital make-up of the electronic states", "method": {"name": "r²SCAN, with Löwdin's projections of the states", "program": "our DFT code", "known_error": "In our tests on 61 crystals, our DFT code and VASP agreed within 0.05 eV on a centre and 1 point on a share nine times in ten, but another choice of orbitals often changes a share by 10 to 60% of itself, and typically moves a centre by 0.1 eV, or by 0.3 for an early metal's d and 0.7 for a metal's p."}, "notes": ["Our DFT code projects the states on free atoms' orbitals, made orthogonal by Löwdin's method, and our own script averages over energy, so counts and shares are approximate.", "A shell's centre is the mean energy of the middle 80% of its filled states, over all its element's atoms, and its marks are the means around their 10% and 90% points. Its count includes its share of the bonds, so a formally empty shell has one too.", "What a shell has below the lowest energy that is counted, as in the 2s bands of N, O and F, is left out, so its count can be short.", "Energies are from the valence-band top, and states are counted down to −12 eV, or −17 for Ba 5p. A shell may have gaps between its marks, so its centre is a mean and needn't be a level. Weight in a distant band can pull a mark far out, and the centre too.", "The shares of the highest filled and the lowest empty state are means over any states that are degenerate with them. Those within 0.3 eV can differ, since a flatter band nearby can outweigh that state.", "The rest of the states lies in shells that aren't named, such as most elements' outer s, or in no orbital, as between the atoms. Most metals' empty p shells aren't projected on, so their neighbours' counts and shares take in part of that weight.", "The empty d shells of Ba and Ca are projected on for the shares, and not for the counts.", "The d shells of Ba and Ca are wide enough to take in part of the neighbours' states, so their weight in the filled states can be too high.", "These states are calculated without spin–orbit coupling, which would split Ba 5p.", "The remaining notes are on the crystal's structure and ground state.", "r²SCAN can choose the wrong magnetic order, or give one to a crystal that really has none."], "caution": "The crystal's structure or ground state is in some doubt; see the notes after the results.", "structure": {"cell": {"a": 5.813, "c": 7.162}, "sites": [["Ba", "1a", 0, 0, 0], ["Ba", "2d", "1/3", "2/3", 0.3287], ["Ca", "1b", 0, 0, 0.5], ["Ru", "2d", "1/3", "2/3", 0.8381], ["O", "3e", 0.5, 0, 0], ["O", "6i", 0.1793, 0.8207, 0.687]], "relaxed_in": "r²SCAN", "starting_structure": "a calculated one from the Materials Project"}, "values": {"filled_shells": {"Ba 5p": {"electrons_per_atom": 5.9, "centre_eV": -11.17, "lower_mark_eV": -11.5, "upper_mark_eV": -10.1}, "Ru 4d": {"electrons_per_atom": 5.6, "centre_eV": -4.21, "lower_mark_eV": -6.1, "upper_mark_eV": -0.3}, "O 2p": {"electrons_per_atom": 5.1, "centre_eV": -2.66, "lower_mark_eV": -5.4, "upper_mark_eV": -0.8}}, "shares_within_0.3_eV_of_the_valence_band_top_percent": {"O 2p": 55, "Ru 4d": 38, "Ba 5d": 4, "the rest": 3}, "shares_within_0.3_eV_of_the_conduction_band_bottom_percent": {"Ru 4d": 61, "O 2p": 30, "Ba 5d": 5, "Ca 3d": 2, "the rest": 3}, "shares_of_the_highest_filled_state_percent": {"O 2p": 58, "Ru 4d": 37, "Ba 5d": 2, "the rest": 2}, "shares_of_the_lowest_empty_state_percent": {"Ru 4d": 65, "O 2p": 24, "Ba 5d": 7, "Ca 3d": 2, "the rest": 3}}, "ground_state": {"method": "r²SCAN", "program": "our DFT code", "energy_above_hull_meV_per_atom": 0, "magnetic_order": "antiferromagnetic"}, "notes_on_the_results": {"notes": ["The highest energy at which Ba 5p holds most of the states is −10.80 eV, and the next band begins 4.50 eV above that.", "The remaining notes are on the crystal's structure and ground state.", "Without a U, the gap in r²SCAN of a compound with moments on an open d shell can be several times too narrow.", "The ground state leaves out spin–orbit coupling, which is strong on Ru, and can change or remove the moments, and with them the order and any gap."]}, "run_times": {"this_property": ["Our DFT code, r²SCAN single point with density of states, 2 runs (15 atoms, 100 k-points, 968-point k-mesh for the density of states, spin-polarised): 34 to 80 s each on 16 vCPUs.", "Of these, the runs added for the analysis of the shells used 21 vCPU-minutes.", "Of these, the runs added for the analysis of the band edges used 9.1 vCPU-minutes."]}}